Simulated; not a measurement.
{"material": "amorphous SiO₂/largely crystalline HfO₂ with an oxide layer of 75% Ho and 25% Gd", "family": "dipole layers between amorphous silica and largely crystalline hafnia", "design": {"dopant": "Ho", "codopant": "Gd", "share": 25}, "added_cations_1e14_per_cm2": {"Gd": 1.81, "Ho": 5.44}, "method": "Learned potentials made this structure. NEP89 quenched the two films, and PET-MAD relaxed them, and then, with every mass set to 25 u, melted the middle of the stack at 5000 K, held it at 3200 K for 4.5 ps, cooled it to 1400 K in 9 ps and then to 100 K, and relaxed it. r²SCAN in VASP at 420 eV (PAW, Γ point, dipole correction) then relaxed it for up to 12 steps, towards 0.12 eV/Å. Atoms tagged 0 stayed where the potentials put them, and those tagged 2 moved as one body. A threshold shift is the vacuum step of a blank, which is the same stack with a layer of HfO₂, less this stack's. The learned potential is poor for open 4f shells, so it melted Y in place of Gd, and only the DFT relaxation tells the two apart. There Gd is trivalent, with its 4f electrons held in the core, so their levels are left out of the gap. The learned potential is poor for open 4f shells, so it melted Y in place of Ho, and only the DFT relaxation tells the two apart. There Ho is trivalent, with its 4f electrons held in the core, so their levels are left out of the gap. Our DFT code has no PAW file of Eu, Gd or Yb with 4f in the core, so VASP calculated these cells. The undoped ones are our DFT code's.", "check_against_measurements": "This method missed its check: for six elements, differences between mean shifts were 0.32 V off, where 0.25 was allowed and predicting no change gives 0.44. That supports a large change's direction, and not its size. The other quantities are unchecked. Measured with Gd alone, in other stacks: about −0.35 V from a cap of unknown dose, though +0.11 V without the gate's silicon overlayer (Caraveo-Frescas et al., Applied Physics Letters, 2012). No measured shift was compared for Ho.", "limits": "There is no silicon channel, gate metal or fixed charge, and the layer was put at the interface by hand. The potentials have no explicit long-range electrostatics. PET-MAD's energies favour large dipoles more than r²SCAN's do, so it probably exaggerates differences between layers. The slab's free faces can set its gap. The melt's height is fixed by an assumed volume for each oxide, which the added thickness mostly repeats.", "note": "This is one small glass. Its step scatters from glass to glass by 0.6 to 1.2 V, depending on the layer, so only the mean of many is a prediction. A state's shares are of its weight inside VASP's PAW spheres, and another division would give other shares.", "caution": "Some of these results are doubtful; see the notes after them.", "zero_of_the_shifts": "The blank only adds HfO₂ to HfO₂, which should shift nothing, yet its vacuum step lies 0.26 ± 0.05 V from that of the stack with no layer, for an unknown cause. So the zero of these shifts is unsure by about that much, and those from the blank were mostly more negative than the measured ones. This layer's mean shift is negative from the blank and positive from the stack with no layer, so the calculation doesn't show which way it moves a threshold.", "threshold_shift_of_all_cells_V": {"mean": -0.245, "standard_error": 0.076, "cells": 127, "mean_from_the_stack_with_no_layer": 0.015}, "r2SCAN": {"vacuum_step_hafnia_less_silica_eV": -1.927, "slab_gap_eV": 3.939, "highest_filled_state_shares": {"O": 0.93, "Si": 0.0, "Hf": 0.01, "Ho": 0.04, "Gd": 0.03}, "lowest_empty_state_shares": {"O": 0.15, "Si": 0.0, "Hf": 0.85, "Ho": 0.0, "Gd": 0.0}, "threshold_shift_V": 0.319, "largest_force_left_eV_per_angstrom": 0.146, "dopants": {"Gd": {"effective_coordination_number": 5.6, "oxygen_bond_angstrom": 2.297, "share_of_its_oxygens_on_Si": 0.42, "share_of_its_oxygens_on_Hf": 0.42}, "Ho": {"effective_coordination_number": 4.87, "oxygen_bond_angstrom": 2.225, "share_of_its_oxygens_on_Si": 0.42, "share_of_its_oxygens_on_Hf": 0.54}}, "Si_O_Si_bridges": 41, "oxygens_on_one_Si": 14, "O_O_bonds": 0}, "structure_from_the_learned_potentials": {"cell_angstrom": [10.5, 10.5, 29.0], "elements": "O O O Si O Si O Si O O O Si Si O Si O Si O O Si O O O Si Si O O O Si Si O Si O Si O Si O Si O Si O O Si O Si O O O O Si O O O O O O O O O O Si O Si O Si O O O O O Si O Hf Hf O Hf O O O O O O Hf O Hf Hf O Hf O Hf O O O O O Hf Hf Hf O O Hf O Hf O O O O Hf Hf O O O Hf O O O Hf O O Hf O O O Hf O O O O O O Hf O Hf O O O Hf O O Hf O O Hf O Ho Ho O O Ho Gd Gd O O O O Ho Ho O O O O O Ho O", "tags": "11101001101000111110100100000011100101010110010010110101001111001000111022211212212212111122111211121212112121212212112221222121211121221212122111111111111111111111", "positions_angstrom": [[2.745, 5.799, 9.889], [4.353, 2.393, 15.568], [4.766, 0.519, 9.83], [3.048, 6.274, 8.395], [4.061, 9.466, 11.876], [3.704, 4.766, 5.93], [3.866, 1.414, 7.44], [3.78, 1.762, 14.193], [10.306, 8.156, 12.55], [5.513, 8.206, 5.315], [5.945, 5.98, 9.804], [8.765, 9.824, 6.248], [5.03, 0.634, 8.257], [2.208, 0.648, 5.492], [4.289, 9.553, 10.298], [3.686, 8.07, 14.038], [5.629, 7.304, 8.961], [9.108, 10.437, 11.778], [8.366, 1.557, 9.827], [8.962, 6.721, 6.439], [9.099, 1.016, 15.44], [8.94, 5.704, 7.719], [10.147, 10.12, 5.404], [2.457, 4.847, 11.171], [7.987, 1.631, 8.235], [7.657, 6.452, 5.469], [0.04, 3.918, 8.876], [5.44, 9.821, 7.366], [5.764, 9.775, 5.759], [8.961, 4.293, 8.516], [3.69, 0.12, 14.264], [9.839, 4.843, 15.602], [1.15, 1.332, 9.188], [3.611, 1.467, 5.84], [2.461, 5.691, 5.327], [4.49, 9.365, 13.428], [8.666, 0.412, 7.438], [8.857, 1.511, 11.377], [1.766, 6.825, 7.574], [1.384, 10.195, 9.097], [6.324, 6.992, 7.513], [4.739, 2.181, 12.942], [5.1, 3.761, 12.543], [6.371, 1.542, 8.308], [6.106, 6.777, 5.907], [1.018, 10.443, 12.752], [8.414, 3.063, 7.586], [5.112, 5.533, 5.504], [2.842, 9.564, 9.513], [1.471, 6.856, 5.965], [5.638, 8.622, 9.948], [0.427, 9.487, 10.209], [4.819, 0.511, 5.164], [3.804, 4.606, 12.076], [8.879, 8.308, 6.844], [6.092, 3.768, 11.271], [3.632, 4.993, 7.551], [3.628, 3.132, 5.518], [6.034, 9.495, 13.776], [10.295, 2.345, 11.235], [0.018, 9.589, 11.805], [8.594, 3.916, 15.252], [1.202, 9.896, 5.91], [1.726, 8.403, 5.43], [6.914, 5.056, 10.722], [1.096, 9.805, 7.514], [4.09, 7.516, 8.594], [7.354, 10.024, 5.431], [8.114, 4.437, 9.846], [2.031, 3.402, 10.554], [0.712, 2.747, 9.908], [10.402, 6.494, 5.697], [4.1, 9.413, 23.402], [9.357, 9.408, 23.415], [5.247, 0.66, 23.836], [2.677, 9.329, 19.628], [1.537, 4.123, 20.128], [0.321, 2.408, 22.018], [6.777, 5.801, 18.249], [5.572, 5.912, 22.018], [5.243, 4.162, 23.832], [4.096, 4.499, 19.675], [4.096, 5.909, 23.402], [8.103, 2.408, 21.832], [2.922, 2.58, 19.666], [1.438, 0.66, 22.3], [6.95, 7.645, 20.238], [0.21, 7.597, 17.402], [9.941, 2.376, 18.01], [8.151, 5.893, 19.712], [0.324, 9.409, 22.019], [8.098, 5.911, 21.831], [2.039, 0.751, 20.073], [9.332, 7.551, 19.187], [9.394, 9.045, 16.815], [1.433, 7.658, 22.296], [5.663, 4.046, 18.482], [10.119, 0.466, 17.054], [1.511, 5.989, 18.131], [2.807, 0.664, 23.775], [8.283, 9.283, 19.698], [10.5, 7.654, 23.83], [2.912, 3.82, 15.936], [5.242, 7.66, 23.833], [10.179, 5.915, 14.451], [9.379, 0.355, 19.183], [8.061, 0.66, 23.793], [2.681, 5.996, 19.751], [4.097, 2.409, 23.404], [4.657, 2.173, 18.798], [2.846, 5.906, 21.813], [2.232, 3.148, 17.844], [1.434, 4.158, 22.297], [2.852, 9.42, 21.815], [7.106, 2.525, 18.113], [5.578, 9.413, 22.023], [8.459, 2.327, 19.554], [5.034, 8.113, 16.356], [2.803, 4.161, 23.771], [9.355, 2.405, 23.414], [0.318, 5.907, 22.014], [1.369, 7.828, 15.802], [8.058, 7.66, 23.788], [6.688, 4.16, 22.314], [10.5, 4.157, 23.832], [6.968, 0.662, 20.083], [2.85, 2.407, 21.814], [6.351, 0.709, 16.243], [2.804, 7.662, 23.765], [7.24, 7.159, 14.876], [5.898, 0.688, 18.151], [1.537, 7.684, 20.274], [9.352, 5.906, 23.413], [4.177, 9.961, 18.326], [8.057, 4.159, 23.788], [8.107, 9.417, 21.832], [0.424, 4.152, 18.166], [0.004, 0.657, 23.835], [1.246, 0.495, 15.948], [6.692, 0.661, 22.317], [1.449, 9.153, 18.05], [5.577, 2.41, 22.024], [6.687, 7.661, 22.314], [3.007, 5.446, 14.861], [0.376, 1.458, 14.046], [5.607, 7.694, 18.369], [4.64, 4.752, 16.854], [1.403, 5.566, 12.106], [7.245, 2.374, 14.697], [1.653, 6.87, 13.755], [7.096, 9.175, 15.689], [5.799, 4.327, 13.895], [6.923, 4.119, 20.208], [2.335, 2.524, 14.197], [6.997, 9.372, 18.132], [5.144, 6.238, 15.045], [2.889, 9.338, 16.154], [3.892, 7.563, 19.538], [8.172, 2.091, 12.724], [7.496, 5.95, 11.885], [9.708, 5.638, 17.071], [9.394, 4.283, 19.572], [8.625, 6.906, 13.278], [0.696, 3.952, 15.983]]}, "structure_after_r2SCAN": {"cell_angstrom": [10.5, 10.5, 29.0], "elements": "O O O Si O Si O Si O O O Si Si O Si O Si O O Si O O O Si Si O O O Si Si O Si O Si O Si O Si O Si O O Si O Si O O O O Si O O O O O O O O O O Si O Si O Si O O O O O Si O Hf Hf O Hf O O O O O O Hf O Hf Hf O Hf O Hf O O O O O Hf Hf Hf O O Hf O Hf O O O O Hf Hf O O O Hf O O O Hf O O Hf O O O Hf O O O O O O Hf O Hf O O O Hf O O Hf O O Hf O Ho Ho O O Ho Gd Gd O O O O Ho Ho O O O O O Ho O", "tags": "11101001101000111110100100000011100101010110010010110101001111001000111022211212212212111122111211121212112121212212112221222121211121221212122111111111111111111111", "positions_angstrom": [[2.704, 5.841, 9.884], [4.061, 2.495, 15.55], [4.772, 0.482, 9.824], [3.048, 6.274, 8.395], [3.883, 9.439, 11.78], [3.704, 4.766, 5.93], [3.866, 1.414, 7.44], [3.625, 1.883, 14.12], [10.204, 8.23, 12.387], [5.513, 8.206, 5.315], [5.911, 5.922, 9.748], [8.765, 9.824, 6.248], [5.03, 0.634, 8.257], [2.208, 0.648, 5.492], [4.252, 9.514, 10.234], [3.554, 8.197, 13.965], [5.628, 7.282, 8.955], [9.146, 10.597, 11.875], [8.392, 1.565, 9.809], [8.962, 6.721, 6.439], [9.054, 1.305, 15.236], [8.94, 5.704, 7.719], [10.147, 10.12, 5.404], [2.404, 4.872, 11.143], [7.987, 1.631, 8.235], [7.657, 6.452, 5.469], [0.04, 3.918, 8.876], [5.44, 9.821, 7.366], [5.764, 9.775, 5.759], [8.961, 4.293, 8.516], [3.572, 0.238, 14.152], [9.625, 5.13, 15.412], [1.181, 1.375, 9.131], [3.611, 1.467, 5.84], [2.461, 5.691, 5.327], [4.351, 9.47, 13.315], [8.666, 0.412, 7.438], [8.856, 1.629, 11.345], [1.766, 6.825, 7.574], [1.383, 10.241, 9.055], [6.324, 6.992, 7.513], [4.646, 2.278, 12.917], [5.025, 3.84, 12.508], [6.371, 1.542, 8.308], [6.106, 6.777, 5.907], [1.071, 10.432, 12.701], [8.414, 3.063, 7.586], [5.112, 5.533, 5.504], [2.819, 9.569, 9.434], [1.471, 6.856, 5.965], [5.632, 8.583, 9.969], [0.37, 9.599, 10.154], [4.819, 0.511, 5.164], [3.763, 4.721, 12.036], [8.879, 8.308, 6.844], [6.034, 3.762, 11.249], [3.632, 4.993, 7.551], [3.628, 3.132, 5.518], [5.909, 9.635, 13.562], [10.344, 2.372, 11.214], [0.011, 9.677, 11.744], [8.386, 4.188, 15.149], [1.202, 9.896, 5.91], [1.726, 8.403, 5.43], [6.877, 5.021, 10.683], [1.096, 9.805, 7.514], [4.09, 7.516, 8.594], [7.354, 10.024, 5.431], [8.108, 4.407, 9.85], [2.083, 3.41, 10.504], [0.755, 2.77, 9.871], [10.402, 6.494, 5.697], [3.897, 9.73, 23.102], [9.154, 9.725, 23.114], [5.044, 0.977, 23.536], [2.456, 9.644, 19.343], [1.326, 4.431, 19.86], [0.117, 2.725, 21.718], [6.538, 6.102, 17.994], [5.369, 6.229, 21.717], [5.04, 4.48, 23.532], [3.869, 4.804, 19.388], [3.893, 6.227, 23.102], [7.9, 2.725, 21.532], [2.73, 2.885, 19.396], [1.235, 0.977, 22.0], [6.753, 7.948, 19.967], [0.001, 7.87, 17.187], [9.764, 2.648, 17.781], [7.941, 6.185, 19.418], [0.12, 9.727, 21.719], [7.895, 6.229, 21.531], [1.834, 1.061, 19.797], [9.107, 7.845, 18.942], [9.204, 9.339, 16.612], [1.23, 7.976, 21.996], [5.455, 4.321, 18.236], [10.017, 0.728, 16.845], [1.293, 6.269, 17.885], [2.604, 0.982, 23.475], [8.071, 9.58, 19.414], [10.297, 7.972, 23.53], [2.689, 4.017, 15.723], [5.039, 7.978, 23.533], [9.95, 6.189, 14.254], [9.173, 0.641, 18.934], [7.858, 0.978, 23.493], [2.465, 6.3, 19.474], [3.894, 2.727, 23.104], [4.472, 2.456, 18.592], [2.642, 6.224, 21.513], [2.002, 3.401, 17.612], [1.231, 4.475, 21.997], [2.648, 9.738, 21.515], [6.897, 2.819, 17.835], [5.375, 9.73, 21.723], [8.251, 2.61, 19.26], [4.914, 8.323, 16.151], [2.6, 4.478, 23.471], [9.152, 2.723, 23.114], [0.115, 6.224, 21.714], [1.169, 8.051, 15.616], [7.854, 7.978, 23.488], [6.485, 4.478, 22.014], [10.296, 4.474, 23.532], [6.762, 0.975, 19.796], [2.647, 2.725, 21.514], [6.246, 0.971, 15.989], [2.6, 7.979, 23.465], [7.06, 7.301, 14.698], [5.68, 0.985, 17.858], [1.322, 7.994, 19.99], [9.149, 6.223, 23.113], [3.954, 10.252, 18.032], [7.854, 4.476, 23.488], [7.904, 9.735, 21.532], [0.216, 4.435, 17.944], [-0.199, 0.974, 23.535], [1.133, 0.701, 15.722], [6.489, 0.978, 22.017], [1.204, 9.466, 17.805], [5.374, 2.727, 21.724], [6.484, 7.978, 22.014], [2.854, 5.62, 14.66], [0.293, 1.555, 13.792], [5.398, 7.984, 18.159], [4.428, 4.962, 16.626], [1.276, 5.532, 12.028], [7.217, 2.57, 14.562], [1.493, 7.035, 13.548], [6.94, 9.347, 15.506], [5.696, 4.424, 13.86], [6.704, 4.439, 19.934], [2.186, 2.667, 13.995], [6.756, 9.668, 17.901], [4.979, 6.391, 14.906], [2.697, 9.535, 15.948], [3.635, 7.875, 19.218], [8.156, 2.295, 12.625], [7.42, 5.954, 11.833], [9.486, 5.941, 16.878], [9.164, 4.568, 19.301], [8.416, 7.148, 13.094], [0.505, 4.275, 15.786]]}, "notes_on_the_results": {"known_limit": "Where our DFT code holds a lanthanide's 4f shell in the core, it uses pslibrary's PAW files with an added f projector. That projector was set by agreement with VASP, so a repeat in VASP isn't wholly independent. "}, "run_times": ["melt and quench of 2 cells with the learned potential PET-MAD, 64 runs (164 atoms): 2,476 to 5,236 s each on 4 vCPUs (AMD EPYC, Intel Xeon).", "r²SCAN relaxation in VASP, 128 runs (164 atoms): 1,748 to 6,874 s each on 16 vCPUs (AMD EPYC, Intel Xeon).", "HSE06 single point in VASP, 4 runs (164 atoms): 1,313 to 2,103 s each on 16 vCPUs (AMD EPYC, Intel Xeon)."]}